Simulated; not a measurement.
{"formula": "Ba2TiO3F", "space_group": "P4/nmm", "property": "effective masses", "method": {"name": "r²SCAN+U without spin–orbit coupling or phonons, as the bare bands' conductivity masses, averaged over each edge's carriers at 300 K", "program": "The DFT code and BoltzTraP2 26.3.1"}, "notes": ["A carrier's mass is the harmonic mean over directions.", "The distance to the next band is the least at one k-point, among the states within 0.1 eV of the edge.", "The moments are held in their order, which a real crystal may have lost at 300 K. Another order, even of nearly the same energy, can halve or double a heavy mass.", "Values are capped at 50 mₑ. A heavier mass is only rough, and the interpolation's noise can make it far too light.", "These masses can depend strongly on the U, and with the same U two codes differed by a quarter in one of our tests. Real carriers in such a crystal may hop as small polarons, which are left out.", "The remaining notes are on the crystal's structure and ground state.", "r²SCAN+U can choose the wrong magnetic order, or give one to a crystal that really has none.", "A U can give moments to a compound with one d electron that really has none, as it does the metal SrVO₃, and VO₂, whose ions really pair."], "caution": "Some of these results are doubtful; see the notes after them.", "values": {"electron_mass_mₑ": 1.0, "electron_masses_by_direction_mₑ": {"in the ab plane": 0.67, "along c": "over 50"}, "electron_density_of_states_mass_mₑ": 2.4, "effective_density_of_conduction_states_at_300_K_per_cm3": 9.1e+19, "distance_to_the_next_conduction_band_of_its_spin_eV": 0.0, "hole_mass_mₑ": 8.8, "hole_masses_by_direction_mₑ": {"in the ab plane": 5.8, "along c": "over 50"}, "hole_density_of_states_mass_mₑ": 12, "effective_density_of_valence_states_at_300_K_per_cm3": 1e+21, "distance_to_the_next_valence_band_of_its_spin_eV": 0.0}, "structure": {"origin_choice": 2, "cell": {"a": 4.056, "c": 13.766}, "sites": [["Ba", "2c", 0.25, 0.25, 0.1017], ["Ba", "2c", 0.25, 0.25, 0.3787], ["Ti", "2c", 0.25, 0.25, 0.7638], ["O", "2c", 0.25, 0.25, 0.9083], ["O", "4f", 0.75, 0.25, 0.2544], ["F", "2c", 0.25, 0.25, 0.5798]], "relaxed_in": "r²SCAN+U (U = 1.4 eV on Ti)", "starting_structure": "a calculated one from the Open Quantum Materials Database"}, "ground_state": {"method": "r²SCAN+U", "program": "dft", "energy_above_hull_meV_per_atom": 38, "magnetic_order": "antiferromagnetic", "kind_of_order_is_decided_in_this_method": false}, "notes_on_the_results": {"notes": ["Electrons: 0.67 mₑ in the ab plane and 2100 along c, with a harmonic mean of 1.00. Their density-of-states mass, with all bands and valleys, is 2.35 mₑ. At the edge's own wavevector, the next band of its spin lies 0.01 eV higher. Among the states within 0.1 eV of the edge, that vertical distance falls to zero.", "Holes: 5.85 mₑ in the ab plane and 2000 along c, with a harmonic mean of 8.76. Their density-of-states mass, with all bands and valleys, is 11.7 mₑ. Two bands of one spin meet at the edge, to within 5 meV.", "The gap of these bands, 0.87 eV, is well under HSE06's, 1.58, but HSE06 can overstate the gaps of such compounds, so either may be the nearer.", "The magnetic cell is twice as large as the crystal's primitive cell. That folds the bands, so the next band can be the same one, brought from another wavevector.", "The remaining notes are on the crystal's structure and ground state.", "The lowest calculated mixture of competing phases rests on the fitted energy of Ti, with which that metal's compounds are usually off by 0.1 eV for each of its atoms, and seldom by over 0.3. Alloys and other metal-rich compounds of Ti are left out in r²SCAN+U, and one of them might lower the mixture.", "The magnetic order is undecided, since the lowest states are too close to rank with confidence.", "The gap depends on the order: in r²SCAN+U and on the same k-points, another state, with a net moment of 1.0 μB per formula unit, has a gap that is 0.63 eV narrower."], "on_the_method": {"known_error": "We have no test on magnets or on bands as narrow as its holes', whose masses depend strongly on the functional and the U, and whose real carriers often hop as small polarons."}}, "run_times": {"this_property": ["r²SCAN+U single point with band energies, 5 runs (28 atoms, 100 k-points, spin-polarised): from 42 s (bands at 32 k-points) to 4.4 min (bands at 320 k-points) on 16 vCPUs (AMD EPYC), summing to 11 min.", "BoltzTraP2, band interpolation and Boltzmann transport (28 atoms, 10 bands, 292 irreducible k-points): 4 s on 4 vCPUs (Intel Xeon).", "Together these used 3.1 vCPU-hours."]}}